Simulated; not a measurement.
{"material": "amorphous Al₀.₇Zr₀.₃O₁.₄₁N₀.₁₆ on GaN", "family": "amorphous insulators on GaN and silicon carbide", "design": {"channel": "GaN", "host": "Al", "guest": "Zr", "share": 0.3, "nitrogen": 0.1}, "what": "one periodic stack of amorphous Al₀.₇Zr₀.₃O₁.₄₁N₀.₁₆ and GaN(0001), with two interfaces", "formula": "Al32Ga120Zr14H18N128O73", "method": "Quenched from the melt with the learned potential PET-MAD, and partly relaxed in r²SCAN with the channel's inner planes held. The barriers use this stack's line-up, HSE06 edges for the channel, and dielectric-dependent PBE0 edges for the vibrating glass. The channel is two mirrored halves, whose backs are capped with hydrogen and face each other across a gap.", "check_against_measurements": {"summary": "Barriers for holes were compared with 18 photoemission values from three groups, mostly of simple oxides on GaN. A change of insulator within one group's values was 0.63 eV off, against 1.03 eV for predicting no change, but among the metal oxides alone it was hardly better than predicting no change. Barriers for electrons failed the same check (1.6 eV off, no better than no change), and oxynitrides, the interface's own dipole and the other properties are unchecked.", "properties": {"barrier for holes": {"bar": "missed, with an error in a change of 0.63 eV, where 0.5 was allowed and predicting no change gives 1.03", "least_change_taken_as_resolved": "0.65 eV"}}, "failed": {"barrier for electrons": "an error in a change of 1.63 eV, against a bar of 0.50 and 1.60 for predicting no change"}}, "known_limit": "Against 12 measured cases on GaN and SiC, ten of this method's conduction edges were within about 0.8 eV, as often high as low. MgO's was about 3 eV too low, and that of an oxide of Al and Ti 1.5 eV too high. So a change in the barrier for electrons between insulators was no better than predicting none.", "caveats": ["By our own rule, a cell is partly crystallised if its cations' strongest Bragg peak is over half a perfect crystal's. Glassy ones have 0.15 to 0.4 of it, and some lie between.", "The hybrid's gaps of these glasses can miss those of real films by about 2 eV either way. Silica's is 9.9 eV against a measured 8.9 (Afanas'ev and Stesmans, 2000), and MgO's barriers on GaN are 2.3 eV for holes and 0.1 for electrons, against a measured 1.2 and 2.8 (Supardan and colleagues, 2019)."], "against_photoemission": "This very pair wasn't compared. In the check's Al₂O₃ on GaN, the insulator's conduction edge over the channel's valence edge is 0.13 eV above the median of 3 series of measurements (whose values span 0.8 eV), and the barrier for holes is within 0.1 eV of the median of 2 series of measurements (whose values span 0.8 eV). Nitrogen moves the valence edge, and this design may miss by another amount.", "quench_ps": 13.8, "partly_crystallised": false, "strongest_bragg_peak_of_the_cations": 0.167, "barriers_ev": {"electrons": 2.488, "holes": 0.374}, "r2scan_gap_at_one_k_point_ev": 1.24, "largest_force_left_ev_angstrom": 0.136, "structure_from_learned_potential": {"lattice_angstrom": [[9.567, 5.524, 0.0], [-9.567, 5.524, 0.0], [0.0, 0.0, 45.505]], "sites_fractional": [["Ga", 0.9929, 0.4918, 0.6161], ["Ga", 0.168, 0.8355, 0.6154], ["Ga", 0.9944, 0.9994, 0.6181], ["Ga", 0.1667, 0.3345, 0.6149], ["Ga", 0.3275, 0.6664, 0.6154], ["Ga", 0.3314, 0.1644, 0.6154], ["Ga", 0.4974, 0.502, 0.6179], ["Ga", 0.6642, 0.8281, 0.6152], ["Ga", 0.4968, 0.003, 0.6162], ["Ga", 0.6638, 0.3302, 0.6188], ["Ga", 0.8284, 0.663, 0.6173], ["Ga", 0.8308, 0.1619, 0.6148], ["N", 0.1589, 0.6625, 0.6024], ["N", 0.3313, 0.0008, 0.6005], ["N", 0.1635, 0.1656, 0.6025], ["N", 0.3325, 0.5016, 0.6023], ["N", 0.4967, 0.8333, 0.6035], ["N", 0.4982, 0.3348, 0.6041], ["N", 0.6628, 0.6614, 0.6016], ["N", 0.8299, 0.9956, 0.6016], ["N", 0.6664, 0.1669, 0.6022], ["N", 0.8294, 0.4971, 0.6028], ["N", 0.9971, 0.8329, 0.6043], ["N", 0.9992, 0.3297, 0.6017], ["Ga", 0.1653, 0.6659, 0.5594], ["Ga", 0.3334, 0.0003, 0.5586], ["Ga", 0.1659, 0.1659, 0.5596], ["Ga", 0.334, 0.5002, 0.5593], ["Ga", 0.4999, 0.8339, 0.5598], ["Ga", 0.5006, 0.3341, 0.5603], ["Ga", 0.6662, 0.6655, 0.5593], ["Ga", 0.8335, 0.9995, 0.5591], ["Ga", 0.6666, 0.1673, 0.5596], ["Ga", 0.8324, 0.4994, 0.56], ["Ga", 0.9992, 0.8333, 0.5603], ["Ga", 0.9999, 0.333, 0.559], ["N", 0.0, 0.5, 0.5454], ["N", 0.1667, 0.8333, 0.5454], ["N", 0.0, 0.0, 0.5454], ["N", 0.1667, 0.3333, 0.5454], ["N", 0.3333, 0.6667, 0.5454], ["N", 0.3333, 0.1667, 0.5454], ["N", 0.5, 0.5, 0.5454], ["N", 0.6667, 0.8333, 0.5454], ["N", 0.5, 0.0, 0.5454], ["N", 0.6667, 0.3333, 0.5454], ["N", 0.8333, 0.6667, 0.5454], ["N", 0.8333, 0.1667, 0.5454], ["Ga", 0.0, 0.5, 0.5024], ["Ga", 0.1667, 0.8333, 0.5024], ["Ga", 0.0, 0.0, 0.5024], ["Ga", 0.1667, 0.3333, 0.5024], ["Ga", 0.3333, 0.6667, 0.5024], ["Ga", 0.3333, 0.1667, 0.5024], ["Ga", 0.5, 0.5, 0.5024], ["Ga", 0.6667, 0.8333, 0.5024], ["Ga", 0.5, 0.0, 0.5024], ["Ga", 0.6667, 0.3333, 0.5024], ["Ga", 0.8333, 0.6667, 0.5024], ["Ga", 0.8333, 0.1667, 0.5024], ["N", 0.1667, 0.6667, 0.4884], ["N", 0.3333, 1.0, 0.4884], ["N", 0.1667, 0.1667, 0.4884], ["N", 0.3333, 0.5, 0.4884], ["N", 0.5, 0.8333, 0.4884], ["N", 0.5, 0.3333, 0.4884], ["N", 0.6667, 0.6667, 0.4884], ["N", 0.8333, 1.0, 0.4884], ["N", 0.6667, 0.1667, 0.4884], ["N", 0.8333, 0.5, 0.4884], ["N", 0.0, 0.8333, 0.4884], ["N", 1.0, 0.3333, 0.4884], ["Ga", 0.1667, 0.6667, 0.4454], ["Ga", 0.3333, 1.0, 0.4454], ["Ga", 0.1667, 0.1667, 0.4454], ["Ga", 0.3333, 0.5, 0.4454], ["Ga", 0.5, 0.8333, 0.4454], ["Ga", 0.5, 0.3333, 0.4454], ["Ga", 0.6667, 0.6667, 0.4454], ["Ga", 0.8333, 1.0, 0.4454], ["Ga", 0.6667, 0.1667, 0.4454], ["Ga", 0.8333, 0.5, 0.4454], ["Ga", 0.0, 0.8333, 0.4454], ["Ga", 1.0, 0.3333, 0.4454], ["N", 0.0, 0.5, 0.4313], ["N", 0.1667, 0.8333, 0.4313], ["N", 0.0, 0.0, 0.4313], ["N", 0.1667, 0.3333, 0.4313], ["N", 0.3333, 0.6667, 0.4313], ["N", 0.3333, 0.1667, 0.4313], ["N", 0.5, 0.5, 0.4313], ["N", 0.6667, 0.8333, 0.4313], ["N", 0.5, 0.0, 0.4313], ["N", 0.6667, 0.3333, 0.4313], ["N", 0.8333, 0.6667, 0.4313], ["N", 0.8333, 0.1667, 0.4313], ["Ga", 0.0, 0.5, 0.3883], ["Ga", 0.1667, 0.8333, 0.3883], ["Ga", 0.0, 0.0, 0.3883], ["Ga", 0.1667, 0.3333, 0.3883], ["Ga", 0.3333, 0.6667, 0.3883], ["Ga", 0.3333, 0.1667, 0.3883], ["Ga", 0.5, 0.5, 0.3883], ["Ga", 0.6667, 0.8333, 0.3883], ["Ga", 0.5, 0.0, 0.3883], ["Ga", 0.6667, 0.3333, 0.3883], ["Ga", 0.8333, 0.6667, 0.3883], ["Ga", 0.8333, 0.1667, 0.3883], ["N", 0.1667, 0.6667, 0.3742], ["N", 0.3333, 1.0, 0.3742], ["N", 0.1667, 0.1667, 0.3742], ["N", 0.3333, 0.5, 0.3742], ["N", 0.5, 0.8333, 0.3742], ["N", 0.5, 0.3333, 0.3742], ["N", 0.6667, 0.6667, 0.3742], ["N", 0.8333, 1.0, 0.3742], ["N", 0.6667, 0.1667, 0.3742], ["N", 0.8333, 0.5, 0.3742], ["N", 0.0, 0.8333, 0.3742], ["N", 1.0, 0.3333, 0.3742], ["H", 0.3333, 1.0, 0.3518], ["H", 0.1667, 0.1667, 0.3518], ["H", 0.3333, 0.5, 0.3518], ["H", 0.5, 0.8333, 0.3518], ["H", 0.6667, 0.6667, 0.3518], ["H", 0.6667, 0.1667, 0.3518], ["H", 0.8333, 0.5, 0.3518], ["H", 0.0, 0.8333, 0.3518], ["H", 1.0, 0.3333, 0.3518], ["Ga", 0.0012, 0.5036, 0.0004], ["Ga", 0.1813, 0.8368, 0.9985], ["Ga", 0.0123, 0.007, 0.999], ["Ga", 0.1691, 0.3383, 0.0015], ["Ga", 0.3357, 0.6709, 0.0027], ["Ga", 0.3414, 0.1767, 0.0026], ["Ga", 0.5036, 0.5074, 0.0008], ["Ga", 0.6743, 0.8407, 0.9987], ["Ga", 0.5076, 0.0061, 0.002], ["Ga", 0.673, 0.3383, 0.0026], ["Ga", 0.8454, 0.6759, 0.0003], ["Ga", 0.8413, 0.1728, 0.0003], ["N", 0.1684, 0.6687, 0.0147], ["N", 0.3402, 0.0066, 0.0145], ["N", 0.1728, 0.1726, 0.0146], ["N", 0.3373, 0.5042, 0.0151], ["N", 0.5072, 0.8392, 0.0145], ["N", 0.5081, 0.3438, 0.0148], ["N", 0.6746, 0.6732, 0.0128], ["N", 0.8423, 0.0043, 0.0127], ["N", 0.673, 0.1712, 0.0153], ["N", 0.8371, 0.507, 0.0148], ["N", 0.0127, 0.8402, 0.0135], ["N", 0.0024, 0.3387, 0.0153], ["Ga", 0.1662, 0.667, 0.0574], ["Ga", 0.3335, 0.0, 0.0573], ["Ga", 0.1667, 0.1669, 0.0574], ["Ga", 0.3336, 0.5001, 0.0577], ["Ga", 0.5016, 0.8343, 0.0574], ["Ga", 0.5011, 0.335, 0.0578], ["Ga", 0.668, 0.6678, 0.0566], ["Ga", 0.8346, 0.0004, 0.0564], ["Ga", 0.6677, 0.167, 0.0578], ["Ga", 0.8344, 0.5014, 0.0575], ["Ga", 0.0022, 0.8346, 0.0566], ["Ga", 0.9999, 0.334, 0.0575], ["N", 0.0, 0.5, 0.0711], ["N", 0.1667, 0.8333, 0.0711], ["N", 0.0, 0.0, 0.0711], ["N", 0.1667, 0.3333, 0.0711], ["N", 0.3333, 0.6667, 0.0711], ["N", 0.3333, 0.1667, 0.0711], ["N", 0.5, 0.5, 0.0711], ["N", 0.6667, 0.8333, 0.0711], ["N", 0.5, 0.0, 0.0711], ["N", 0.6667, 0.3333, 0.0711], ["N", 0.8333, 0.6667, 0.0711], ["N", 0.8333, 0.1667, 0.0711], ["Ga", 0.0, 0.5, 0.1141], ["Ga", 0.1667, 0.8333, 0.1141], ["Ga", 0.0, 0.0, 0.1141], ["Ga", 0.1667, 0.3333, 0.1141], ["Ga", 0.3333, 0.6667, 0.1141], ["Ga", 0.3333, 0.1667, 0.1141], ["Ga", 0.5, 0.5, 0.1141], ["Ga", 0.6667, 0.8333, 0.1141], ["Ga", 0.5, 0.0, 0.1141], ["Ga", 0.6667, 0.3333, 0.1141], ["Ga", 0.8333, 0.6667, 0.1141], ["Ga", 0.8333, 0.1667, 0.1141], ["N", 0.1667, 0.6667, 0.1282], ["N", 0.3333, 1.0, 0.1282], ["N", 0.1667, 0.1667, 0.1282], ["N", 0.3333, 0.5, 0.1282], ["N", 0.5, 0.8333, 0.1282], ["N", 0.5, 0.3333, 0.1282], ["N", 0.6667, 0.6667, 0.1282], ["N", 0.8333, 1.0, 0.1282], ["N", 0.6667, 0.1667, 0.1282], ["N", 0.8333, 0.5, 0.1282], ["N", 0.0, 0.8333, 0.1282], ["N", 1.0, 0.3333, 0.1282], ["Ga", 0.1667, 0.6667, 0.1712], ["Ga", 0.3333, 1.0, 0.1712], ["Ga", 0.1667, 0.1667, 0.1712], ["Ga", 0.3333, 0.5, 0.1712], ["Ga", 0.5, 0.8333, 0.1712], ["Ga", 0.5, 0.3333, 0.1712], ["Ga", 0.6667, 0.6667, 0.1712], ["Ga", 0.8333, 1.0, 0.1712], ["Ga", 0.6667, 0.1667, 0.1712], ["Ga", 0.8333, 0.5, 0.1712], ["Ga", 0.0, 0.8333, 0.1712], ["Ga", 1.0, 0.3333, 0.1712], ["N", 0.0, 0.5, 0.1853], ["N", 0.1667, 0.8333, 0.1853], ["N", 0.0, 0.0, 0.1853], ["N", 0.1667, 0.3333, 0.1853], ["N", 0.3333, 0.6667, 0.1853], ["N", 0.3333, 0.1667, 0.1853], ["N", 0.5, 0.5, 0.1853], ["N", 0.6667, 0.8333, 0.1853], ["N", 0.5, 0.0, 0.1853], ["N", 0.6667, 0.3333, 0.1853], ["N", 0.8333, 0.6667, 0.1853], ["N", 0.8333, 0.1667, 0.1853], ["Ga", 0.0, 0.5, 0.2283], ["Ga", 0.1667, 0.8333, 0.2283], ["Ga", 0.0, 0.0, 0.2283], ["Ga", 0.1667, 0.3333, 0.2283], ["Ga", 0.3333, 0.6667, 0.2283], ["Ga", 0.3333, 0.1667, 0.2283], ["Ga", 0.5, 0.5, 0.2283], ["Ga", 0.6667, 0.8333, 0.2283], ["Ga", 0.5, 0.0, 0.2283], ["Ga", 0.6667, 0.3333, 0.2283], ["Ga", 0.8333, 0.6667, 0.2283], ["Ga", 0.8333, 0.1667, 0.2283], ["N", 0.1667, 0.6667, 0.2424], ["N", 0.3333, 1.0, 0.2424], ["N", 0.1667, 0.1667, 0.2424], ["N", 0.3333, 0.5, 0.2424], ["N", 0.5, 0.8333, 0.2424], ["N", 0.5, 0.3333, 0.2424], ["N", 0.6667, 0.6667, 0.2424], ["N", 0.8333, 1.0, 0.2424], ["N", 0.6667, 0.1667, 0.2424], ["N", 0.8333, 0.5, 0.2424], ["N", 0.0, 0.8333, 0.2424], ["N", 1.0, 0.3333, 0.2424], ["H", 0.3333, 1.0, 0.2648], ["H", 0.1667, 0.1667, 0.2648], ["H", 0.3333, 0.5, 0.2648], ["H", 0.5, 0.8333, 0.2648], ["H", 0.6667, 0.6667, 0.2648], ["H", 0.6667, 0.1667, 0.2648], ["H", 0.8333, 0.5, 0.2648], ["H", 0.0, 0.8333, 0.2648], ["H", 1.0, 0.3333, 0.2648], ["Al", 0.4392, 0.3518, 0.9383], ["Al", 0.3018, 0.3082, 0.8765], ["O", 0.4631, 0.1024, 0.7049], ["O", 0.3103, 0.8114, 0.7082], ["O", 0.6833, 0.3343, 0.8626], ["O", 0.1519, 0.5635, 0.8454], ["O", 0.0623, 0.3003, 0.8134], ["O", 0.6755, 0.0136, 0.8157], ["O", 0.6508, 0.8226, 0.9582], ["O", 0.2651, 0.7975, 0.8947], ["Al", 0.5374, 0.9373, 0.8443], ["Al", 0.679, 0.1822, 0.9471], ["O", 0.6778, 0.9707, 0.8683], ["Zr", 0.808, 0.5074, 0.9331], ["O", 0.2421, 0.0854, 0.8134], ["O", 0.0219, 0.4293, 0.761], ["Al", 0.2839, 0.7373, 0.9305], ["O", 0.3474, 0.6805, 0.9626], ["O", 0.485, 0.5355, 0.6592], ["O", 0.1762, 0.1221, 0.8758], ["O", 0.2633, 0.5884, 0.7873], ["Al", 0.9642, 0.5572, 0.7631], ["N", 0.4447, 0.0361, 0.8474], ["N", 0.7426, 0.6663, 0.8441], ["O", 0.6467, 0.0153, 0.6984], ["O", 0.7862, 0.2836, 0.6979], ["O", 0.4468, 0.3191, 0.8583], ["Al", 0.7941, 0.8018, 0.7381], ["O", 0.5003, 0.3482, 0.7498], ["O", 0.8238, 0.1754, 0.9602], ["O", 0.9796, 0.4961, 0.96], ["Al", 0.6654, 0.4779, 0.7392], ["O", 0.0421, 0.646, 0.6916], ["O", 0.1971, 0.5566, 0.9154], ["O", 0.8174, 0.6292, 0.8983], ["O", 0.2113, 0.3207, 0.7612], ["O", 0.2921, 0.2981, 0.9163], ["Al", 0.36, 0.0359, 0.9469], ["O", 0.0017, 0.0331, 0.6584], ["N", 0.4771, 0.7625, 0.9123], ["Zr", 0.6742, 0.9819, 0.7708], ["Al", 0.1744, 0.3374, 0.7239], ["O", 0.4671, 0.5394, 0.8818], ["O", 0.0719, 0.8676, 0.8526], ["O", 0.5163, 0.0408, 0.9605], ["O", 0.8395, 0.1498, 0.6554], ["Zr", 0.0922, 0.1086, 0.9165], ["O", 0.7688, 0.8739, 0.772], ["O", 0.0449, 0.9971, 0.9589], ["Al", 0.5271, 0.2306, 0.8425], ["O", 0.6657, 0.3194, 0.659], ["O", 0.2921, 0.6365, 0.6563], ["O", 0.7969, 0.6345, 0.6571], ["Al", 0.4228, 0.9729, 0.732], ["N", 0.2139, 0.852, 0.9561], ["O", 0.7145, 0.6327, 0.7597], ["Zr", 0.2598, 0.9586, 0.8774], ["O", 0.3744, 0.1959, 0.962], ["Zr", 0.3312, 0.6146, 0.878], ["Al", 0.3746, 0.0281, 0.8083], ["Al", 0.7752, 0.2696, 0.8827], ["O", 0.5989, 0.4197, 0.9186], ["O", 0.925, 0.9921, 0.8398], ["Al", 0.6169, 0.1498, 0.6818], ["O", 0.4819, 0.5124, 0.9589], ["O", 0.207, 0.3927, 0.8684], ["O", 0.8875, 0.2447, 0.8577], ["Al", 0.0727, 0.011, 0.7228], ["Zr", 0.8923, 0.8128, 0.8738], ["O", 0.248, 0.8359, 0.8083], ["Zr", 0.7829, 0.967, 0.6852], ["Zr", 0.3456, 0.2071, 0.7711], ["O", 0.1406, 0.3266, 0.9623], ["O", 0.1758, 0.1922, 0.7073], ["Zr", 0.8131, 0.6921, 0.7999], ["O", 0.6777, 0.1333, 0.91], ["O", 0.968, 0.4492, 0.6559], ["Al", 0.3274, 0.0164, 0.6758], ["Al", 0.4915, 0.675, 0.9459], ["O", 0.6849, 0.7656, 0.7069], ["O", 0.8869, 0.5687, 0.7959], ["Al", 0.0682, 0.3761, 0.8462], ["Al", 0.6574, 0.6486, 0.6768], ["Al", 0.2117, 0.715, 0.676], ["O", 0.4142, 0.7563, 0.8413], ["O", 0.224, 0.8506, 0.654], ["Al", 0.0701, 0.9831, 0.8247], ["O", 0.1907, 0.3407, 0.6574], ["N", 0.3673, 0.02, 0.7666], ["Al", 0.3238, 0.511, 0.6741], ["O", 0.6857, 0.3348, 0.9616], ["N", 0.1263, 0.7224, 0.7528], ["Zr", 0.2924, 0.6696, 0.7429], ["O", 0.9525, 0.8097, 0.7289], ["O", 0.487, 0.04, 0.6548], ["N", 0.287, 0.5249, 0.7131], ["O", 0.7759, 0.1651, 0.7558], ["Al", 0.0449, 0.8434, 0.9454], ["O", 0.363, 0.079, 0.9108], ["O", 0.1542, 0.0366, 0.7571], ["O", 0.0629, 0.8945, 0.9086], ["Al", 0.1659, 0.8839, 0.7747], ["Al", 0.0854, 0.7795, 0.7175], ["Zr", 0.6758, 0.9372, 0.9132], ["Al", 0.9326, 0.3013, 0.6762], ["Al", 0.8205, 0.0695, 0.8423], ["O", 0.662, 0.5196, 0.7016], ["Al", 0.8728, 0.3172, 0.7347], ["O", 0.1772, 0.9524, 0.7017], ["O", 0.4993, 0.2237, 0.8048], ["O", 0.8893, 0.6906, 0.959], ["Zr", 0.6277, 0.5046, 0.8731], ["Zr", 0.8206, 0.4909, 0.6862], ["O", 0.8407, 0.9188, 0.9038], ["Al", 0.2574, 0.6874, 0.8182], ["O", 0.4802, 0.8577, 0.7512], ["O", 0.6876, 0.8094, 0.6543], ["N", 0.8279, 0.4657, 0.7351], ["O", 0.0071, 0.3046, 0.7107], ["Al", 0.1372, 0.3982, 0.7829], ["O", 0.2997, 0.1436, 0.656], ["O", 0.9033, 0.9989, 0.7208], ["O", 0.0068, 0.8555, 0.796], ["Al", 0.1657, 0.1721, 0.6692], ["O", 0.876, 0.3983, 0.9093], ["O", 0.9883, 0.2043, 0.9109], ["Zr", 0.0413, 0.3795, 0.9341]]}, "structure_after_r2scan": {"lattice_angstrom": [[9.567, 5.524, 0.0], [-9.567, 5.524, 0.0], [0.0, 0.0, 45.505]], "sites_fractional": [["Ga", 0.9919, 0.489, 0.6161], ["Ga", 0.1674, 0.8325, 0.6154], ["Ga", 0.9938, 0.9969, 0.6179], ["Ga", 0.1666, 0.332, 0.615], ["Ga", 0.3264, 0.6637, 0.6155], ["Ga", 0.3305, 0.1617, 0.6156], ["Ga", 0.4964, 0.5003, 0.6176], ["Ga", 0.6642, 0.826, 0.615], ["Ga", 0.4959, 0.0008, 0.616], ["Ga", 0.6629, 0.3276, 0.6186], ["Ga", 0.827, 0.6601, 0.6171], ["Ga", 0.8312, 0.16, 0.6146], ["N", 0.1583, 0.6601, 0.6023], ["N", 0.3302, 0.9984, 0.6005], ["N", 0.1632, 0.1633, 0.6024], ["N", 0.3316, 0.4996, 0.6021], ["N", 0.4959, 0.8309, 0.6035], ["N", 0.4969, 0.3325, 0.6041], ["N", 0.662, 0.6591, 0.6013], ["N", 0.8297, 0.9936, 0.6013], ["N", 0.6662, 0.1646, 0.602], ["N", 0.8287, 0.4945, 0.6027], ["N", 0.9965, 0.8302, 0.6042], ["N", 0.9995, 0.3279, 0.6016], ["Ga", 0.1651, 0.6656, 0.5595], ["Ga", 0.3332, 0.0001, 0.5587], ["Ga", 0.166, 0.1659, 0.5596], ["Ga", 0.3338, 0.5, 0.5594], ["Ga", 0.4997, 0.8336, 0.5599], ["Ga", 0.5002, 0.3338, 0.5605], ["Ga", 0.6661, 0.6652, 0.5593], ["Ga", 0.8335, 0.9993, 0.5592], ["Ga", 0.6667, 0.1671, 0.5596], ["Ga", 0.8323, 0.4992, 0.5601], ["Ga", 0.9991, 0.833, 0.5604], ["Ga", 0.0002, 0.3329, 0.5591], ["N", 0.0, 0.5, 0.5454], ["N", 0.1667, 0.8333, 0.5454], ["N", 0.0, 0.0, 0.5454], ["N", 0.1667, 0.3333, 0.5454], ["N", 0.3333, 0.6667, 0.5454], ["N", 0.3333, 0.1667, 0.5454], ["N", 0.5, 0.5, 0.5454], ["N", 0.6667, 0.8333, 0.5454], ["N", 0.5, 0.0, 0.5454], ["N", 0.6667, 0.3333, 0.5454], ["N", 0.8333, 0.6667, 0.5454], ["N", 0.8333, 0.1667, 0.5454], ["Ga", 0.0, 0.5, 0.5024], ["Ga", 0.1667, 0.8333, 0.5024], ["Ga", 0.0, 0.0, 0.5024], ["Ga", 0.1667, 0.3333, 0.5024], ["Ga", 0.3333, 0.6667, 0.5024], ["Ga", 0.3333, 0.1667, 0.5024], ["Ga", 0.5, 0.5, 0.5024], ["Ga", 0.6667, 0.8333, 0.5024], ["Ga", 0.5, 0.0, 0.5024], ["Ga", 0.6667, 0.3333, 0.5024], ["Ga", 0.8333, 0.6667, 0.5024], ["Ga", 0.8333, 0.1667, 0.5024], ["N", 0.1667, 0.6667, 0.4884], ["N", 0.3333, 1.0, 0.4884], ["N", 0.1667, 0.1667, 0.4884], ["N", 0.3333, 0.5, 0.4884], ["N", 0.5, 0.8333, 0.4884], ["N", 0.5, 0.3333, 0.4884], ["N", 0.6667, 0.6667, 0.4884], ["N", 0.8333, 1.0, 0.4884], ["N", 0.6667, 0.1667, 0.4884], ["N", 0.8333, 0.5, 0.4884], ["N", 0.0, 0.8333, 0.4884], ["N", 1.0, 0.3333, 0.4884], ["Ga", 0.1667, 0.6667, 0.4454], ["Ga", 0.3333, 1.0, 0.4454], ["Ga", 0.1667, 0.1667, 0.4454], ["Ga", 0.3333, 0.5, 0.4454], ["Ga", 0.5, 0.8333, 0.4454], ["Ga", 0.5, 0.3333, 0.4454], ["Ga", 0.6667, 0.6667, 0.4454], ["Ga", 0.8333, 1.0, 0.4454], ["Ga", 0.6667, 0.1667, 0.4454], ["Ga", 0.8333, 0.5, 0.4454], ["Ga", 0.0, 0.8333, 0.4454], ["Ga", 1.0, 0.3333, 0.4454], ["N", 0.0, 0.5, 0.4313], ["N", 0.1667, 0.8333, 0.4313], ["N", 0.0, 0.0, 0.4313], ["N", 0.1667, 0.3333, 0.4313], ["N", 0.3333, 0.6667, 0.4313], ["N", 0.3333, 0.1667, 0.4313], ["N", 0.5, 0.5, 0.4313], ["N", 0.6667, 0.8333, 0.4313], ["N", 0.5, 0.0, 0.4313], ["N", 0.6667, 0.3333, 0.4313], ["N", 0.8333, 0.6667, 0.4313], ["N", 0.8333, 0.1667, 0.4313], ["Ga", 0.0, 0.5, 0.3883], ["Ga", 0.1667, 0.8333, 0.3883], ["Ga", 0.0, 0.0, 0.3883], ["Ga", 0.1667, 0.3333, 0.3883], ["Ga", 0.3333, 0.6667, 0.3883], ["Ga", 0.3333, 0.1667, 0.3883], ["Ga", 0.5, 0.5, 0.3883], ["Ga", 0.6667, 0.8333, 0.3883], ["Ga", 0.5, 0.0, 0.3883], ["Ga", 0.6667, 0.3333, 0.3883], ["Ga", 0.8333, 0.6667, 0.3883], ["Ga", 0.8333, 0.1667, 0.3883], ["N", 0.1667, 0.6667, 0.3742], ["N", 0.3333, 1.0, 0.3742], ["N", 0.1667, 0.1667, 0.3742], ["N", 0.3333, 0.5, 0.3742], ["N", 0.5, 0.8333, 0.3742], ["N", 0.5, 0.3333, 0.3742], ["N", 0.6667, 0.6667, 0.3742], ["N", 0.8333, 1.0, 0.3742], ["N", 0.6667, 0.1667, 0.3742], ["N", 0.8333, 0.5, 0.3742], ["N", 0.0, 0.8333, 0.3742], ["N", 1.0, 0.3333, 0.3742], ["H", 0.3333, 1.0, 0.3518], ["H", 0.1667, 0.1667, 0.3518], ["H", 0.3333, 0.5, 0.3518], ["H", 0.5, 0.8333, 0.3518], ["H", 0.6667, 0.6667, 0.3518], ["H", 0.6667, 0.1667, 0.3518], ["H", 0.8333, 0.5, 0.3518], ["H", 0.0, 0.8333, 0.3518], ["H", 1.0, 0.3333, 0.3518], ["Ga", 0.9993, 0.5021, 0.9998], ["Ga", 0.178, 0.8348, 0.9982], ["Ga", 0.01, 0.0054, 0.9991], ["Ga", 0.1675, 0.3365, 0.0008], ["Ga", 0.3324, 0.6688, 0.0024], ["Ga", 0.339, 0.1748, 0.0023], ["Ga", 0.5017, 0.5058, 0.0008], ["Ga", 0.6703, 0.8383, 0.9982], ["Ga", 0.5054, 0.0044, 0.0018], ["Ga", 0.671, 0.3365, 0.0021], ["Ga", 0.843, 0.6741, 0.9999], ["Ga", 0.8398, 0.1723, 0.0002], ["N", 0.1659, 0.6673, 0.0147], ["N", 0.3381, 0.0051, 0.0144], ["N", 0.1711, 0.1713, 0.0147], ["N", 0.3354, 0.5027, 0.015], ["N", 0.504, 0.8373, 0.0144], ["N", 0.5062, 0.3419, 0.0147], ["N", 0.6729, 0.6721, 0.0127], ["N", 0.8394, 0.0026, 0.0124], ["N", 0.6713, 0.1698, 0.0152], ["N", 0.8352, 0.5053, 0.0145], ["N", 0.0099, 0.8382, 0.0136], ["N", 0.0018, 0.3381, 0.015], ["Ga", 0.1658, 0.6667, 0.0572], ["Ga", 0.3332, 0.9998, 0.0572], ["Ga", 0.1665, 0.167, 0.0573], ["Ga", 0.3331, 0.4998, 0.0575], ["Ga", 0.5011, 0.8341, 0.0572], ["Ga", 0.501, 0.3348, 0.0575], ["Ga", 0.668, 0.6677, 0.0564], ["Ga", 0.8342, 0.0002, 0.0562], ["Ga", 0.6675, 0.1669, 0.0576], ["Ga", 0.8341, 0.5012, 0.0572], ["Ga", 0.0019, 0.8342, 0.0565], ["Ga", 0.0, 0.3342, 0.0572], ["N", 0.0, 0.5, 0.0711], ["N", 0.1667, 0.8333, 0.0711], ["N", 0.0, 0.0, 0.0711], ["N", 0.1667, 0.3333, 0.0711], ["N", 0.3333, 0.6667, 0.0711], ["N", 0.3333, 0.1667, 0.0711], ["N", 0.5, 0.5, 0.0711], ["N", 0.6667, 0.8333, 0.0711], ["N", 0.5, 0.0, 0.0711], ["N", 0.6667, 0.3333, 0.0711], ["N", 0.8333, 0.6667, 0.0711], ["N", 0.8333, 0.1667, 0.0711], ["Ga", 0.0, 0.5, 0.1141], ["Ga", 0.1667, 0.8333, 0.1141], ["Ga", 0.0, 0.0, 0.1141], ["Ga", 0.1667, 0.3333, 0.1141], ["Ga", 0.3333, 0.6667, 0.1141], ["Ga", 0.3333, 0.1667, 0.1141], ["Ga", 0.5, 0.5, 0.1141], ["Ga", 0.6667, 0.8333, 0.1141], ["Ga", 0.5, 0.0, 0.1141], ["Ga", 0.6667, 0.3333, 0.1141], ["Ga", 0.8333, 0.6667, 0.1141], ["Ga", 0.8333, 0.1667, 0.1141], ["N", 0.1667, 0.6667, 0.1282], ["N", 0.3333, 1.0, 0.1282], ["N", 0.1667, 0.1667, 0.1282], ["N", 0.3333, 0.5, 0.1282], ["N", 0.5, 0.8333, 0.1282], ["N", 0.5, 0.3333, 0.1282], ["N", 0.6667, 0.6667, 0.1282], ["N", 0.8333, 1.0, 0.1282], ["N", 0.6667, 0.1667, 0.1282], ["N", 0.8333, 0.5, 0.1282], ["N", 0.0, 0.8333, 0.1282], ["N", 1.0, 0.3333, 0.1282], ["Ga", 0.1667, 0.6667, 0.1712], ["Ga", 0.3333, 1.0, 0.1712], ["Ga", 0.1667, 0.1667, 0.1712], ["Ga", 0.3333, 0.5, 0.1712], ["Ga", 0.5, 0.8333, 0.1712], ["Ga", 0.5, 0.3333, 0.1712], ["Ga", 0.6667, 0.6667, 0.1712], ["Ga", 0.8333, 1.0, 0.1712], ["Ga", 0.6667, 0.1667, 0.1712], ["Ga", 0.8333, 0.5, 0.1712], ["Ga", 0.0, 0.8333, 0.1712], ["Ga", 1.0, 0.3333, 0.1712], ["N", 0.0, 0.5, 0.1853], ["N", 0.1667, 0.8333, 0.1853], ["N", 0.0, 0.0, 0.1853], ["N", 0.1667, 0.3333, 0.1853], ["N", 0.3333, 0.6667, 0.1853], ["N", 0.3333, 0.1667, 0.1853], ["N", 0.5, 0.5, 0.1853], ["N", 0.6667, 0.8333, 0.1853], ["N", 0.5, 0.0, 0.1853], ["N", 0.6667, 0.3333, 0.1853], ["N", 0.8333, 0.6667, 0.1853], ["N", 0.8333, 0.1667, 0.1853], ["Ga", 0.0, 0.5, 0.2283], ["Ga", 0.1667, 0.8333, 0.2283], ["Ga", 0.0, 0.0, 0.2283], ["Ga", 0.1667, 0.3333, 0.2283], ["Ga", 0.3333, 0.6667, 0.2283], ["Ga", 0.3333, 0.1667, 0.2283], ["Ga", 0.5, 0.5, 0.2283], ["Ga", 0.6667, 0.8333, 0.2283], ["Ga", 0.5, 0.0, 0.2283], ["Ga", 0.6667, 0.3333, 0.2283], ["Ga", 0.8333, 0.6667, 0.2283], ["Ga", 0.8333, 0.1667, 0.2283], ["N", 0.1667, 0.6667, 0.2424], ["N", 0.3333, 1.0, 0.2424], ["N", 0.1667, 0.1667, 0.2424], ["N", 0.3333, 0.5, 0.2424], ["N", 0.5, 0.8333, 0.2424], ["N", 0.5, 0.3333, 0.2424], ["N", 0.6667, 0.6667, 0.2424], ["N", 0.8333, 1.0, 0.2424], ["N", 0.6667, 0.1667, 0.2424], ["N", 0.8333, 0.5, 0.2424], ["N", 0.0, 0.8333, 0.2424], ["N", 1.0, 0.3333, 0.2424], ["H", 0.3333, 1.0, 0.2648], ["H", 0.1667, 0.1667, 0.2648], ["H", 0.3333, 0.5, 0.2648], ["H", 0.5, 0.8333, 0.2648], ["H", 0.6667, 0.6667, 0.2648], ["H", 0.6667, 0.1667, 0.2648], ["H", 0.8333, 0.5, 0.2648], ["H", 0.0, 0.8333, 0.2648], ["H", 1.0, 0.3333, 0.2648], ["Al", 0.4399, 0.3491, 0.9386], ["Al", 0.3042, 0.3136, 0.8762], ["O", 0.4569, 0.0912, 0.7049], ["O", 0.3022, 0.8022, 0.7083], ["O", 0.6752, 0.3247, 0.8625], ["O", 0.1378, 0.551, 0.8451], ["O", 0.0511, 0.289, 0.8134], ["O", 0.6641, 0.0027, 0.8158], ["O", 0.6366, 0.8166, 0.9582], ["O", 0.2508, 0.7892, 0.8949], ["Al", 0.5245, 0.926, 0.844], ["Al", 0.6756, 0.1783, 0.9467], ["O", 0.6639, 0.9606, 0.8681], ["Zr", 0.8063, 0.5029, 0.9326], ["O", 0.2302, 0.0743, 0.813], ["O", 0.0084, 0.4162, 0.7611], ["Al", 0.2716, 0.726, 0.9301], ["O", 0.3347, 0.6688, 0.9624], ["O", 0.4825, 0.5336, 0.6587], ["O", 0.1787, 0.123, 0.8765], ["O", 0.2502, 0.5788, 0.7874], ["Al", 0.9537, 0.5466, 0.7626], ["N", 0.4339, 0.0266, 0.8475], ["N", 0.7345, 0.6557, 0.8441], ["O", 0.6433, 0.0069, 0.696], ["O", 0.7793, 0.2753, 0.6973], ["O", 0.4419, 0.3126, 0.857], ["Al", 0.7875, 0.7952, 0.7379], ["O", 0.4897, 0.338, 0.7489], ["O", 0.8247, 0.1809, 0.9602], ["O", 0.9767, 0.4932, 0.9596], ["Al", 0.6553, 0.4684, 0.7388], ["O", 0.0345, 0.6395, 0.6909], ["O", 0.1828, 0.5451, 0.9151], ["O", 0.8193, 0.6182, 0.8973], ["O", 0.2021, 0.3138, 0.7613], ["O", 0.2967, 0.3024, 0.9162], ["Al", 0.3556, 0.03, 0.9468], ["O", 0.0009, 0.0278, 0.6581], ["N", 0.4608, 0.7474, 0.9118], ["Zr", 0.6632, 0.9723, 0.771], ["Al", 0.1665, 0.3304, 0.7242], ["O", 0.4509, 0.522, 0.8801], ["O", 0.0653, 0.863, 0.8527], ["O", 0.513, 0.0369, 0.9605], ["O", 0.8429, 0.1458, 0.6548], ["Zr", 0.1053, 0.114, 0.9176], ["O", 0.7585, 0.8657, 0.7714], ["O", 0.0422, 0.9936, 0.9594], ["Al", 0.5195, 0.221, 0.842], ["O", 0.6615, 0.3129, 0.6585], ["O", 0.2867, 0.6293, 0.656], ["O", 0.7911, 0.6261, 0.6566], ["Al", 0.4116, 0.9636, 0.7325], ["N", 0.2077, 0.847, 0.9558], ["O", 0.7049, 0.6241, 0.7591], ["Zr", 0.2514, 0.9537, 0.8774], ["O", 0.3694, 0.191, 0.9618], ["Zr", 0.3159, 0.6017, 0.8775], ["Al", 0.3632, 0.0174, 0.8084], ["Al", 0.7645, 0.2579, 0.8827], ["O", 0.5969, 0.4176, 0.9185], ["O", 0.9139, 0.9809, 0.84], ["Al", 0.6103, 0.1415, 0.6817], ["O", 0.4786, 0.5078, 0.9592], ["O", 0.1929, 0.3816, 0.8687], ["O", 0.8754, 0.2318, 0.8579], ["Al", 0.0664, 0.0037, 0.7229], ["Zr", 0.8829, 0.8018, 0.8737], ["O", 0.2354, 0.8258, 0.8083], ["Zr", 0.7827, 0.9617, 0.6846], ["Zr", 0.3372, 0.197, 0.7712], ["O", 0.1373, 0.3178, 0.9617], ["O", 0.1706, 0.1864, 0.7075], ["Zr", 0.8025, 0.6799, 0.7995], ["O", 0.6685, 0.1238, 0.9101], ["O", 0.9633, 0.4425, 0.6555], ["Al", 0.3217, 0.0081, 0.6758], ["Al", 0.4797, 0.6657, 0.9458], ["O", 0.6822, 0.7603, 0.7063], ["O", 0.8755, 0.5565, 0.7954], ["Al", 0.0547, 0.3633, 0.8462], ["Al", 0.6544, 0.6432, 0.6765], ["Al", 0.2056, 0.706, 0.6763], ["O", 0.4003, 0.7452, 0.8412], ["O", 0.2205, 0.8431, 0.6541], ["Al", 0.0585, 0.9727, 0.8242], ["O", 0.1923, 0.3358, 0.657], ["N", 0.358, 0.0098, 0.7669], ["Al", 0.3209, 0.506, 0.6742], ["O", 0.6798, 0.33, 0.9612], ["N", 0.1168, 0.7113, 0.7524], ["Zr", 0.2848, 0.6609, 0.7432], ["O", 0.9444, 0.8012, 0.7285], ["O", 0.4818, 0.0362, 0.6542], ["N", 0.2786, 0.5178, 0.7129], ["O", 0.7593, 0.1528, 0.7544], ["Al", 0.0385, 0.8402, 0.9451], ["O", 0.3559, 0.0746, 0.9111], ["O", 0.1456, 0.0271, 0.7571], ["O", 0.0557, 0.8957, 0.9088], ["Al", 0.1559, 0.8734, 0.7748], ["Al", 0.0764, 0.7705, 0.7174], ["Zr", 0.6589, 0.9219, 0.9126], ["Al", 0.9271, 0.2954, 0.6763], ["Al", 0.8081, 0.0565, 0.8426], ["O", 0.654, 0.5116, 0.7011], ["Al", 0.862, 0.3068, 0.7345], ["O", 0.1707, 0.9448, 0.7016], ["O", 0.4885, 0.2132, 0.8046], ["O", 0.884, 0.687, 0.9587], ["Zr", 0.6207, 0.4942, 0.8728], ["Zr", 0.8132, 0.4828, 0.6861], ["O", 0.8081, 0.8854, 0.9034], ["Al", 0.2426, 0.6769, 0.8182], ["O", 0.4724, 0.8491, 0.7506], ["O", 0.6896, 0.8054, 0.6537], ["N", 0.818, 0.4559, 0.7344], ["O", 0.9996, 0.2968, 0.7107], ["Al", 0.1254, 0.3883, 0.783], ["O", 0.2954, 0.1364, 0.656], ["O", 0.8986, 0.993, 0.7208], ["O", 0.995, 0.8444, 0.7957], ["Al", 0.1634, 0.1667, 0.6696], ["O", 0.8658, 0.384, 0.9096], ["O", 0.9847, 0.1911, 0.9113], ["Zr", 0.0301, 0.3657, 0.934]]}, "definitions": "The barrier for holes is the channel's valence edge less the insulator's, and that for electrons is the insulator's conduction edge less the channel's. By our own rule, the glass's valence edge passes over one filled level for every 20 anions, which in oxides usually puts it 0.2 to 0.7 eV under the highest, and with nitrogen can put it further. Its conduction edge passes over up to as many empty levels that are spread over fewer than ten atoms.", "run_times": ["r²SCAN and HSE06 on the channel's crystal (4 atoms): 11 s on 16 vCPUs (Intel Xeon).", "melt, quench and vibrations of the glass with PET-MAD, 6 runs (113 atoms): 2,261 to 6,283 s each on 4 vCPUs (AMD EPYC).", "r²SCAN relaxation of the glass in the DFT code, 6 runs (113 atoms): 131 to 214 s each on 16 vCPUs (AMD EPYC, Intel Xeon).", "levels of the glass in the DFT code, once with HSE06 and twice with dielectric-dependent PBE0, 6 runs (113 atoms): 205 to 274 s each on 16 vCPUs (Intel Xeon).", "melt and quench of the insulator on the channel with PET-MAD, 10 runs (295 atoms): 807 to 1,757 s each on 16 vCPUs (AMD EPYC, Intel Xeon).", "r²SCAN relaxation of the stack in the DFT code, 10 runs (385 atoms): 275 to 1,203 s each on 16 vCPUs (AMD EPYC, Intel Xeon)."]}